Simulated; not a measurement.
{"formula": "Na6U2Mo4O21", "space_group": "P-1", "property": "spin–orbit splittings at the band edges", "method": {"name": "r²SCAN with spin–orbit coupling", "program": "dft", "known_error": "In our tests on 11 semiconductors with no atom heavier than tellurium, r²SCAN's split-off energies were typically 5% under the measured ones (in Carrier and Wei, arXiv:cond-mat/0403409), while its gaps are usually too narrow, and its spin splittings have had only one test against measurement (Sakano et al., arXiv:1205.3005)."}, "notes": ["The bands, and so the gap, were made self-consistent with spin–orbit coupling, with no atom moved.", "The crystal has an inversion, which with time reversal keeps every level twofold, so no band's spins are split.", "Coordinates of k are in the reciprocal axes of the conventional cell.", "The remaining notes are on the crystal's structure and ground state.", "Where empty 5f levels set the gap, that in r²SCAN can be far narrower than a hybrid functional's, and we haven't tested it against measurement.", "With spin–orbit coupling a gap in r²SCAN is usually too narrow, so it needn't be nearer the real one than the gap without."], "caution": "The crystal's structure or ground state is in some doubt; see the notes after the results.", "structure": {"cell": {"a": 7.621, "b": 8.133, "c": 8.692, "alpha": 72.58, "beta": 79.51, "gamma": 65.31}, "sites": [["Na", "2i", 0.0473, 0.7589, 0.5096], ["Na", "2i", 0.2703, 0.0928, 0.1534], ["Na", "2i", 0.456, 0.3965, 0.8501], ["U", "2i", 0.2159, 0.9205, 0.8144], ["Mo", "2i", 0.0649, 0.5797, 0.1444], ["Mo", "2i", 0.44, 0.2522, 0.5169], ["O", "1a", 0, 0, 0], ["O", "2i", 0.0026, 0.2639, 0.7327], ["O", "2i", 0.0408, 0.9103, 0.7013], ["O", "2i", 0.1488, 0.3559, 0.2732], ["O", "2i", 0.1514, 0.3627, 0.9455], ["O", "2i", 0.2576, 0.6293, 0.0043], ["O", "2i", 0.2723, 0.4603, 0.5539], ["O", "2i", 0.3257, 0.0842, 0.572], ["O", "2i", 0.3855, 0.8169, 0.3461], ["O", "2i", 0.3989, 0.9256, 0.9231], ["O", "2i", 0.4518, 0.6978, 0.6871]], "relaxed_in": "r²SCAN", "starting_structure": "a measured one from the Crystallography Open Database"}, "values": {"r²SCAN_gap_without_the_coupling_eV": 2.47, "r²SCAN_gap_with_the_coupling_eV": 2.11, "valence_top_at": "zone-boundary point k = (0, 0.5, 0.5)", "conduction_bottom_at": "zone-boundary point k = (0, 0.5, 0)", "valence_spin_splitting_meV": 0, "valence_spin_splitting_coefficient_α_eV_Å": 0, "conduction_spin_splitting_meV": 0, "conduction_spin_splitting_coefficient_α_eV_Å": 0}, "ground_state": {"method": "r²SCAN", "program": "dft", "energy_above_hull_meV_per_atom": 0, "magnetic_order": "none"}, "notes_on_the_results": {"notes": ["Without the coupling, the conduction edge at the zone-boundary point k = (0, 0.5, 0) has three levels within 106 meV. With it, the second pair of levels there lies 77 meV higher than the first, and the third 185 meV higher. The closest fit to one threefold level has a split-off energy of 126 meV, with the reverse of the coupling's sign in p orbitals. That doesn't count as a value, since they may be unrelated f levels of U.", "Without the coupling, the valence edge isn't a threefold level that lies clear of the other bands, so it gets no split-off energy.", "The remaining notes are on the crystal's structure and ground state.", "The ground state's band edges weren't searched for again with spin–orbit coupling, so its gap with that may be too wide."]}, "run_times": {"this_property": ["r²SCAN+SOC single point with band energies (33 atoms, 3×3×3 k-mesh, with a search for the band edges over many further k-points): 42 s on 16 vCPUs (AMD EPYC)."]}}